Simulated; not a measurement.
{"material": "amorphous SiO₂/largely crystalline HfO₂ with an oxide layer of 75% Lu and 25% Sc", "family": "dipole layers between amorphous silica and largely crystalline hafnia", "design": {"dopant": "Sc", "codopant": "Lu", "share": 75}, "added_cations_1e14_per_cm2": {"Lu": 5.44, "Sc": 1.81}, "method": "Learned potentials made this structure. NEP89 quenched the two films, and PET-MAD relaxed them, and then, with every mass set to 25 u, melted the middle of the stack at 5000 K, held it at 3200 K for 4.5 ps, cooled it to 1400 K in 9 ps and then to 100 K, and relaxed it. r²SCAN at 500 eV (PAW, Γ point, dipole correction) then relaxed it for up to 12 steps, towards 0.12 eV/Å. Atoms tagged 0 stayed where the potentials put them, and those tagged 2 moved as one body. The undoped stacks' and crystalline oxides' values were calculated beforehand in the DFT code, with the same PAW files. A threshold shift is the vacuum step of a blank, which is the same stack with a layer of HfO₂, less this stack's.", "check_against_measurements": "This method missed its check: for six elements, differences between mean shifts were 0.32 V off, where 0.25 was allowed and predicting no change gives 0.44. That supports a large change's direction, and not its size. The other quantities are unchecked. No measured shift was compared for Lu. Measured with Sc alone, in other stacks: −0.05 V for a whole film of its oxide, with fixed charge taken out (Adachi et al., ECS Transactions 11(4), 157, 2007).", "limits": "There is no silicon channel, gate metal or fixed charge, and the layer was put at the interface by hand. The potentials have no explicit long-range electrostatics. PET-MAD's energies favour large dipoles more than r²SCAN's do, so it probably exaggerates differences between layers. The slab's free faces can set its gap. The melt's height is fixed by an assumed volume for each oxide, which the added thickness mostly repeats.", "note": "This is one small glass. Its step scatters from glass to glass by 0.6 to 1.2 V, depending on the layer, so only the mean of many is a prediction. A state's shares are as the DFT code divides it among the atoms, and another division would give other shares.", "zero_of_the_shifts": "The blank only adds HfO₂ to HfO₂, which should shift nothing, yet its vacuum step lies 0.26 ± 0.05 V from that of the stack with no layer, for an unknown cause. So the zero of these shifts is unsure by about that much, and those from the blank were mostly more negative than the measured ones. This layer's mean shift is negative from the blank and positive from the stack with no layer, so the calculation doesn't show which way it moves a threshold.", "threshold_shift_of_all_cells_V": {"mean": -0.256, "standard_error": 0.078, "cells": 124, "mean_from_the_stack_with_no_layer": 0.012}, "r2SCAN": {"vacuum_step_hafnia_less_silica_eV": -3.427, "slab_gap_eV": 2.827, "highest_filled_state_shares": {"O": 0.87, "Si": 0.04, "Hf": 0.0, "Sc": 0.0, "Lu": 0.09}, "lowest_empty_state_shares": {"O": 0.39, "Si": 0.0, "Hf": 0.6, "Sc": 0.0, "Lu": 0.0}, "threshold_shift_V": 1.586, "largest_force_left_eV_per_angstrom": 0.103, "dopants": {"Lu": {"effective_coordination_number": 4.76, "oxygen_bond_angstrom": 2.178, "share_of_its_oxygens_on_Si": 0.52, "share_of_its_oxygens_on_Hf": 0.39}, "Sc": {"effective_coordination_number": 4.56, "oxygen_bond_angstrom": 2.059, "share_of_its_oxygens_on_Si": 0.33, "share_of_its_oxygens_on_Hf": 0.78}}, "Si_O_Si_bridges": 40, "oxygens_on_one_Si": 16, "O_O_bonds": 0}, "structure_from_the_learned_potentials": {"cell_angstrom": [10.5, 10.5, 29.0], "elements": "O Si O Si O O Si Si O Si O Si O O O O Si O O O O Si Si O O O Si O O O O O Si O O O O Si O O O O Si O O Si Si Si O O O Si O O Si O O O O O O Si Si O O O O O Si Si Si Si O Hf O O Hf O O O Hf Hf O O O Hf O Hf O Hf O O Hf O O O O Hf O O O O O Hf Hf O O Hf Hf O O Hf Hf O Hf O O Hf O O O O O O O O Hf O Hf O Hf O O O O O O Hf O O O Hf Hf Hf O O O O Sc O Lu O Lu O O O O Lu Lu Lu Lu O O Sc", "tags": "00111000011111000101011110011001010101110110101111110011011000000000001111222222211212111121222212111111212122222222212111122221112212121111211111111111111111111111", "positions_angstrom": [[10.264, 2.8, 5.399], [2.263, 7.018, 6.943], [6.023, 6.466, 14.654], [8.171, 8.777, 15.548], [6.521, 2.703, 13.101], [3.798, 2.827, 8.188], [10.419, 5.594, 7.439], [8.931, 3.667, 5.908], [3.517, 6.931, 5.94], [6.494, 7.448, 13.504], [4.092, 0.864, 9.814], [3.614, 2.4, 9.782], [10.273, 2.381, 12.286], [3.71, 7.372, 11.073], [2.628, 7.058, 8.524], [5.298, 7.05, 7.764], [6.586, 6.3, 8.356], [7.453, 10.131, 16.178], [7.691, 7.498, 8.421], [8.901, 6.579, 10.534], [1.378, 5.684, 6.76], [0.659, 3.996, 18.008], [4.378, 8.68, 11.737], [9.26, 2.333, 9.812], [0.59, 0.26, 10.902], [4.754, 1.205, 6.247], [3.985, 2.627, 6.584], [6.709, 1.122, 10.457], [1.897, 1.423, 12.883], [5.816, 10.239, 8.217], [1.142, 0.468, 6.029], [5.176, 8.388, 13.16], [9.658, 3.0, 8.469], [3.153, 9.564, 12.448], [2.437, 2.69, 6.035], [2.086, 2.452, 10.464], [10.167, 6.987, 8.215], [7.585, 5.77, 11.048], [4.579, 3.239, 10.849], [5.368, 9.354, 10.698], [7.506, 3.908, 5.121], [1.364, 8.289, 10.462], [5.607, 0.207, 9.789], [3.308, 9.922, 7.339], [8.687, 2.258, 14.975], [5.055, 7.336, 6.177], [0.507, 9.525, 9.876], [9.063, 7.543, 9.256], [6.468, 5.716, 9.849], [7.74, 7.711, 16.696], [9.464, 9.031, 9.734], [5.026, 2.83, 12.427], [1.452, 8.335, 6.435], [1.031, 9.946, 8.436], [2.352, 7.039, 10.122], [4.259, 3.861, 13.355], [5.306, 8.948, 5.953], [1.921, 5.641, 10.706], [7.935, 4.351, 11.595], [5.923, 6.235, 5.311], [10.247, 4.506, 8.621], [1.723, 9.815, 7.014], [6.281, 4.722, 5.882], [6.855, 5.044, 7.372], [4.933, 3.802, 5.954], [8.547, 2.899, 7.29], [9.44, 5.187, 6.217], [0.447, 2.175, 7.884], [0.943, 2.064, 6.314], [4.836, 10.209, 6.912], [3.242, 0.564, 13.126], [1.008, 1.706, 11.472], [4.151, 5.585, 16.625], [0.626, 8.723, 17.321], [0.617, 6.4, 23.815], [0.612, 8.841, 23.877], [9.367, 2.454, 23.454], [2.363, 6.449, 21.857], [4.113, 6.398, 23.814], [2.364, 1.201, 21.873], [2.363, 7.695, 23.446], [4.178, 3.981, 17.834], [4.529, 1.273, 12.545], [9.363, 9.174, 22.064], [5.71, 10.469, 18.297], [5.866, 2.453, 23.454], [4.039, 10.493, 20.263], [5.759, 1.32, 19.803], [0.577, 0.276, 20.198], [2.487, 6.395, 19.756], [5.861, 6.453, 21.856], [0.549, 3.954, 16.412], [0.616, 5.036, 22.338], [2.364, 3.919, 22.057], [7.615, 8.842, 23.879], [0.614, 3.598, 23.873], [7.605, 10.452, 20.127], [9.364, 7.697, 23.447], [4.106, 5.164, 20.084], [4.126, 9.13, 16.59], [9.329, 10.114, 18.18], [1.593, 7.699, 15.986], [8.953, 2.148, 17.851], [9.336, 6.358, 19.733], [4.114, 10.288, 22.355], [0.565, 1.026, 15.821], [9.367, 6.449, 21.86], [7.744, 3.858, 18.216], [7.615, 10.289, 22.357], [5.866, 3.924, 22.06], [7.616, 1.156, 23.832], [2.365, 2.451, 23.455], [0.614, 10.288, 22.355], [9.368, 3.919, 22.055], [7.618, 5.036, 22.336], [0.618, 1.154, 23.831], [4.112, 8.84, 23.875], [9.249, 1.097, 19.627], [4.116, 1.154, 23.83], [4.123, 2.434, 19.355], [4.16, 7.66, 20.089], [10.085, 7.424, 18.239], [0.93, 2.688, 18.99], [5.865, 9.178, 22.067], [7.618, 3.598, 23.869], [5.865, 1.205, 21.873], [5.864, 7.696, 23.446], [2.65, 0.209, 18.071], [7.342, 9.14, 18.279], [2.038, 4.966, 18.22], [4.114, 5.035, 22.338], [2.363, 9.174, 22.064], [7.679, 5.186, 20.151], [9.365, 1.2, 21.874], [2.138, 8.094, 18.654], [7.612, 6.401, 23.81], [3.182, 2.838, 16.657], [2.304, 1.31, 19.682], [0.659, 5.68, 20.323], [6.021, 5.041, 18.336], [4.114, 3.597, 23.871], [9.24, 0.85, 16.309], [3.981, 9.064, 18.596], [5.869, 6.509, 19.777], [7.7, 7.709, 19.688], [3.384, 0.27, 14.695], [5.7, 7.789, 18.158], [5.849, 2.678, 16.927], [6.927, 3.211, 15.084], [6.912, 6.742, 12.162], [4.135, 0.972, 16.549], [7.374, 2.493, 19.719], [8.152, 2.324, 11.497], [1.474, 4.434, 13.955], [7.703, 8.408, 14.061], [3.042, 6.609, 14.027], [9.734, 9.192, 15.712], [2.824, 5.187, 12.558], [3.289, 8.504, 14.793], [2.141, 5.524, 15.668], [0.444, 2.704, 14.447], [7.536, 4.654, 16.317], [9.66, 4.644, 18.515], [6.14, 6.261, 16.554]]}, "structure_after_r2SCAN": {"cell_angstrom": [10.5, 10.5, 29.0], "elements": "O Si O Si O O Si Si O Si O Si O O O O Si O O O O Si Si O O O Si O O O O O Si O O O O Si O O O O Si O O Si Si Si O O O Si O O Si O O O O O O Si Si O O O O O Si Si Si Si O Hf O O Hf O O O Hf Hf O O O Hf O Hf O Hf O O Hf O O O O Hf O O O O O Hf Hf O O Hf Hf O O Hf Hf O Hf O O Hf O O O O O O O O Hf O Hf O Hf O O O O O O Hf O O O Hf Hf Hf O O O O Sc O Lu O Lu O O O O Lu Lu Lu Lu O O Sc", "tags": "00111000011111000101011110011001010101110110101111110011011000000000001111222222211212111121222212111111212122222222212111122221112212121111211111111111111111111111", "positions_angstrom": [[10.264, 2.8, 5.399], [2.263, 7.018, 6.943], [5.839, 6.311, 14.568], [8.031, 8.478, 15.495], [6.478, 2.619, 13.01], [3.798, 2.827, 8.188], [10.419, 5.594, 7.439], [8.931, 3.667, 5.908], [3.517, 6.931, 5.94], [6.339, 7.295, 13.432], [4.039, 0.841, 9.815], [3.549, 2.373, 9.752], [10.218, 2.269, 12.286], [3.698, 7.29, 10.992], [2.628, 7.058, 8.524], [5.298, 7.05, 7.764], [6.586, 6.3, 8.356], [7.283, 9.814, 16.143], [7.691, 7.498, 8.421], [8.871, 6.565, 10.544], [1.378, 5.684, 6.76], [0.474, 3.7, 17.89], [4.328, 8.604, 11.65], [9.295, 2.296, 9.809], [0.571, 0.191, 10.899], [4.754, 1.205, 6.247], [3.985, 2.627, 6.584], [6.638, 1.123, 10.445], [1.865, 1.348, 12.829], [5.816, 10.239, 8.217], [1.142, 0.468, 6.029], [5.051, 8.277, 13.11], [9.658, 3.0, 8.469], [3.078, 9.484, 12.314], [2.437, 2.69, 6.035], [2.015, 2.429, 10.436], [10.167, 6.987, 8.215], [7.572, 5.709, 11.014], [4.442, 3.222, 10.896], [5.345, 9.323, 10.675], [7.506, 3.908, 5.121], [1.329, 8.231, 10.456], [5.558, 0.188, 9.772], [3.308, 9.922, 7.339], [8.518, 1.973, 14.883], [5.055, 7.336, 6.177], [0.494, 9.474, 9.853], [9.056, 7.521, 9.258], [6.471, 5.642, 9.813], [7.601, 7.39, 16.62], [9.448, 9.01, 9.735], [4.959, 2.725, 12.415], [1.452, 8.335, 6.435], [1.031, 9.946, 8.436], [2.31, 6.979, 10.1], [4.213, 3.676, 13.447], [5.306, 8.948, 5.953], [1.857, 5.58, 10.668], [7.957, 4.308, 11.589], [5.923, 6.235, 5.311], [10.247, 4.506, 8.621], [1.723, 9.815, 7.014], [6.281, 4.722, 5.882], [6.855, 5.044, 7.372], [4.933, 3.802, 5.954], [8.547, 2.899, 7.29], [9.44, 5.187, 6.217], [0.447, 2.175, 7.884], [0.943, 2.064, 6.314], [4.836, 10.209, 6.912], [3.188, 0.449, 13.039], [0.947, 1.65, 11.421], [3.961, 5.266, 16.524], [0.515, 8.539, 17.238], [0.428, 6.087, 23.686], [0.422, 8.528, 23.748], [9.177, 2.141, 23.325], [2.173, 6.136, 21.728], [3.923, 6.086, 23.685], [2.174, 0.888, 21.744], [2.173, 7.382, 23.317], [4.007, 3.653, 17.705], [4.505, 1.158, 12.527], [9.174, 8.861, 21.935], [5.517, 10.173, 18.176], [5.676, 2.14, 23.325], [3.844, 10.171, 20.136], [5.566, 1.017, 19.68], [0.392, -0.036, 20.09], [2.305, 6.064, 19.63], [5.671, 6.14, 21.727], [0.37, 3.686, 16.297], [0.427, 4.723, 22.21], [2.174, 3.606, 21.928], [7.425, 8.529, 23.75], [0.425, 3.285, 23.744], [7.407, 10.151, 20.011], [9.174, 7.384, 23.318], [3.918, 4.84, 19.98], [3.923, 8.842, 16.466], [9.154, 9.851, 18.095], [1.406, 7.498, 15.874], [8.756, 1.875, 17.741], [9.177, 6.08, 19.591], [3.924, 9.975, 22.226], [0.406, 0.712, 15.778], [9.177, 6.136, 21.731], [7.561, 3.578, 18.121], [7.426, 9.976, 22.228], [5.676, 3.611, 21.93], [7.426, 0.843, 23.703], [2.175, 2.138, 23.326], [0.424, 9.975, 22.226], [9.178, 3.606, 21.926], [7.428, 4.723, 22.207], [0.428, 0.841, 23.702], [3.923, 8.527, 23.746], [9.069, 0.809, 19.496], [3.926, 0.841, 23.701], [3.92, 2.111, 19.25], [3.99, 7.333, 19.975], [9.955, 7.243, 18.207], [0.709, 2.384, 18.878], [5.676, 8.865, 21.938], [7.428, 3.286, 23.74], [5.675, 0.892, 21.744], [5.674, 7.383, 23.317], [2.384, -0.163, 17.965], [7.165, 8.849, 18.175], [1.846, 4.657, 18.118], [3.924, 4.722, 22.209], [2.174, 8.861, 21.935], [7.512, 4.874, 20.026], [9.176, 0.887, 21.745], [1.998, 7.74, 18.523], [7.423, 6.088, 23.681], [2.95, 2.475, 16.626], [2.104, 0.999, 19.54], [0.474, 5.357, 20.209], [5.834, 4.749, 18.228], [3.924, 3.284, 23.742], [9.067, 0.571, 16.198], [3.798, 8.734, 18.478], [5.698, 6.208, 19.647], [7.504, 7.389, 19.576], [3.285, 0.085, 14.597], [5.519, 7.501, 18.038], [5.643, 2.386, 16.834], [6.772, 2.944, 14.988], [6.775, 6.622, 12.092], [3.989, 0.664, 16.478], [7.166, 2.191, 19.6], [8.124, 2.269, 11.459], [1.393, 4.184, 13.876], [7.579, 8.204, 13.992], [2.893, 6.39, 13.93], [9.576, 8.924, 15.657], [2.747, 4.925, 12.46], [3.086, 8.306, 14.628], [1.965, 5.333, 15.552], [0.385, 2.45, 14.405], [7.34, 4.379, 16.227], [9.484, 4.375, 18.379], [5.946, 5.987, 16.436]]}, "run_times": ["melt and quench of 2 cells with the learned potential PET-MAD, 64 runs (164 atoms): 2,024 to 5,140 s each on 4 vCPUs (AMD EPYC, Intel Xeon).", "r²SCAN relaxation, 128 runs (164 atoms): 130 to 1,020 s each on 16 vCPUs (AMD EPYC, Intel Xeon).", "HSE06 single point, 4 runs (164 atoms): 425 to 596 s each on 16 vCPUs (AMD EPYC)."]}